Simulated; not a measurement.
{"formula": "CrSnS2", "space_group": "P2_1/m", "property": "band gap", "method": {"name": "HSE06, without phonons or spin–orbit coupling", "program": "dft", "known_error": "In our tests HSE06 left no gap in two magnets that are measured to have one of about 1 eV or more."}, "notes": ["The calculation keeps the crystal's symmetry, so it could miss a gap that needs orbitals or charges to order, or atoms to pair.", "The remaining notes are on the crystal's structure and ground state.", "Without a U, r²SCAN+rVV10 can turn an insulating sulfide or selenide with moments into a metal, as r²SCAN did GaV₄S₈ in our tests, though most such metals had no gap in HSE06 either.", "r²SCAN+rVV10 can give a metal moments that are too large, or that the real one lacks, and can choose the wrong order."], "caution": "The crystal's structure or ground state is in some doubt; see the notes after the results.", "values": {"band_gap_eV": 0.0}, "structure": {"cell": {"a": 5.897, "b": 3.452, "c": 8.308, "beta": 103.61}, "sites": [["Cr", "2e", 0.2432, 0.25, 0.0013], ["Sn", "2e", 0.7481, 0.25, 0.4956], ["S", "2e", 0.6378, 0.25, 0.1573], ["S", "2e", 0.859, 0.25, 0.8323]], "relaxed_in": "r²SCAN+rVV10", "starting_structure": "a calculated one from the Alexandria database"}, "ground_state": {"method": "r²SCAN+rVV10", "program": "dft", "energy_above_hull_meV_per_atom": 33, "band_gap_eV": 0.0, "band_gap_with_spin_orbit_eV": 0.0, "magnetic_order": "antiferromagnetic"}, "notes_on_the_results": {"notes": ["The remaining notes are on the crystal's structure and ground state.", "The crystal's relaxation began in space group P3m1 with 4 atoms in the primitive cell, and didn't keep that symmetry.", "The pattern of the opposed spins is in doubt, since the order that was lowest in rougher runs seems to lack a change of structure by which the ground state gained.", "Against the structure on which the magnetic orders were first compared, the lowest one's relaxation strains the crystal by up to 13.8% and shifts atoms by up to 0.75 Å."]}, "run_times": {"this_property": ["HSE06 single point with band energies (16 atoms, 48 k-points, bands at 8 k-points, spin-polarised): 3.0 min on 16 vCPUs (Intel Xeon).", "HSE06 single point with band energies (16 atoms, 48 k-points, bands at 8 k-points, spin-polarised): 1.9 min on 32 vCPUs (Intel Xeon).", "PBEsol+U single point, 6 runs (16 atoms, 15 k-points, spin-polarised): 10 to 22 s each on 4 vCPUs (Intel Xeon), summing to 93 s.", "PBEsol+U search for the lowest filling of the orbitals (16 atoms, 15 k-points, spin-polarised, light settings): 15 s on 4 vCPUs (Intel Xeon).", "Together these used 1.9 vCPU-hours."]}}